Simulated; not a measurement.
{"formula": "V4AlC2P", "space_group": "P-6m2", "property": "surface energy and work function", "of": {"face": "(1 0 -1 1)", "terminations": ["V, with C at 1.06 Å beneath it as cut", "P, with V at 0.49 Å and C at 1.09 Å beneath it as cut"]}, "method": {"name": "r²SCAN on a slab", "program": "dft", "known_error": "In our r²SCAN tests, work functions were 0.2 eV too low on average and up to 0.7 (37 faces of 16 crystals), and five elements' mean surface energies within 21% of measurement; compounds' are untested."}, "notes": ["The surface stress is rough: in our test on one face of a metal, it went from 0.8 to 1.9 N/m with the mesh and the thickness.", "The cut isn't flat, but goes round some atoms.", "The cut breaks 33.0 V–V (2.78 to 2.97 Å), 11.0 V–C (2.01 to 2.07 Å), 8.2 V–Al (2.74 Å), 5.5 Al–Al (2.97 Å) and 5.5 V–P (2.38 Å) bonds per nm², for the two new faces together.", "The slab's two sides differ, so its energy and stress are their means, and any pair of numbers is in the order of the terminations.", "The slab is bare and stoichiometric. A learned potential (PET-OMat) chose its cut and starting positions, from which r²SCAN relaxed it, with its middle held. A reconstruction may have been missed, and no other thickness was tried."], "values": {"mean_surface_energy_J_per_m2": 2.39, "work_function_eV": [3.52, 4.72], "mean_tensile_surface_stress_averaged_over_directions_N_per_m": 2.0, "outer_atoms_move_out_from_slab_middle_A": [{"V": -0.29}, {"P": 0.24}]}, "structure": {"cell": {"a": 2.975, "c": 11.959}, "sites": [["V", "2g", 0, 0, 0.3617], ["V", "2h", "1/3", "2/3", 0.1785], ["Al", "1a", 0, 0, 0], ["C", "2i", "2/3", "1/3", 0.2657], ["P", "1d", "1/3", "2/3", 0.5]], "relaxed_in": "r²SCAN", "starting_structure": "a calculated one from the Open Quantum Materials Database", "slab": {"atoms": 40, "thickness_A": 12.6, "surface_cell": {"a": 2.97, "b": 12.32, "gamma": 83.1}}}, "ground_state": {"method": "r²SCAN", "program": "dft", "energy_above_hull_meV_per_atom": 26, "magnetic_order": "none"}, "run_times": {"this_property": ["The learned potential PET-OMat, first guess at the structure, which DFT may not use (8 atoms): 11 s on 4 vCPUs (AMD EPYC).", "The learned potential PET-OMat, screening and relaxations of candidate slabs, 3 runs (at most 112 atoms): from 27 s (1 face) to 3.2 min (13 faces) on 16 vCPUs (AMD EPYC), summing to 5.1 min.", "r²SCAN relaxation in a fixed cell, 2 runs (cell with vacuum, 5 steps): 90 s (32 atoms, 52 k-points) and 2.3 min (40 atoms, 39 k-points) on 16 vCPUs (Intel Xeon).", "r²SCAN relaxation in a fixed cell (8 atoms, 169 k-points, cell with vacuum, 5 steps): 14 s on 4 vCPUs (Intel Xeon).", "r²SCAN single point, 2 runs (95 k-points, cell with vacuum): 27 s (32 atoms) and 2.6 min (40 atoms) on 16 vCPUs.", "r²SCAN single point, 4 runs (8 atoms): from 23 s (361 k-points, cell with vacuum) to 3.2 min (2,470 k-points) on 4 vCPUs (Intel Xeon), summing to 6.0 min.", "Together these used 3.6 vCPU-hours.", "These runs were for 3 cuts of its faces together."]}}